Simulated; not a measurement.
{"formula": "Rb3Lu(AsO4)2", "space_group": "P-3m1", "property": "spin–orbit splittings at the band edges", "method": {"name": "r²SCAN with spin–orbit coupling", "program": "dft", "known_error": "In our tests on 11 semiconductors with no atom heavier than tellurium, r²SCAN's split-off energies were typically 5% under the measured ones (in Carrier and Wei, arXiv:cond-mat/0403409), while its gaps are usually too narrow, and its spin splittings have had only one test against measurement (Sakano et al., arXiv:1205.3005)."}, "notes": ["The bands, and so the gap, were made self-consistent with spin–orbit coupling, with no atom moved.", "The crystal has an inversion, which with time reversal keeps every level twofold, so no band's spins are split.", "r²SCAN puts lutetium's filled 4f level too high, so it may form the valence top here or mix into it, where a real crystal's doesn't.", "The remaining notes are on the crystal's structure and ground state.", "The gap in r²SCAN is typically 20 to 30% too narrow, by our tests."], "values": {"r²SCAN_gap_without_the_coupling_eV": 4.5, "r²SCAN_gap_with_the_coupling_eV": 4.48, "valence_top_at": "K", "conduction_bottom_at": "Γ", "valence_spin_splitting_meV": 0, "valence_spin_splitting_coefficient_α_eV_Å": 0, "conduction_spin_splitting_meV": 0, "conduction_spin_splitting_coefficient_α_eV_Å": 0}, "structure": {"cell": {"a": 5.866, "c": 7.97}, "sites": [["Rb", "1a", 0, 0, 0], ["Rb", "2d", "1/3", "2/3", 0.2805], ["Lu", "1b", 0, 0, 0.5], ["As", "2d", "1/3", "2/3", 0.7359], ["O", "2d", "1/3", "2/3", 0.943], ["O", "6i", 0.1767, 0.8233, 0.6596]], "relaxed_in": "r²SCAN", "starting_structure": "a calculated one, made by putting other elements into a structure from the Materials Project or the Crystallography Open Database and relaxing it with the learned potential PET-OMat"}, "ground_state": {"method": "r²SCAN", "program": "dft", "energy_above_hull_meV_per_atom": 7, "magnetic_order": "none"}, "notes_on_the_results": {"notes": ["Without the coupling, neither edge is a threefold level that lies clear of the other bands, so no split-off energy is given.", "The remaining notes are on the crystal's structure and ground state.", "The crystal lies 7 meV per atom above another structure of this formula, one built by analogy with a form of K₃LaAs₂O₈, in space group P2_1/m."]}, "run_times": {"this_property": ["r²SCAN+SOC single point with band energies (14 atoms, 48 k-points, with a search for the band edges over many further k-points): 7 s on 16 vCPUs (AMD EPYC)."]}}